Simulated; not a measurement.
{"formula": "BaTiIrO6", "space_group": "P312", "property": "altermagnetism and spin splitting", "method": {"name": "r²SCAN", "program": "dft", "known_error": "Its classing of a given order agreed with a second analysis for all 137 antiferromagnets in our tests, so it is as sure as the calculated order and structure."}, "notes": ["These values belong to the calculated collinear order, which may well not be the real one, and another order would have others.", "The values leave out spin–orbit coupling.", "The remaining notes are on the crystal's structure and ground state.", "With spin–orbit coupling a gap in r²SCAN is usually too narrow, so it needn't be nearer the real one than the gap without.", "The magnetic orders were compared without spin–orbit coupling, which is strong on Ir, and can change which is lowest.", "r²SCAN can choose the wrong magnetic order, or give one to a crystal that really has none."], "caution": "The crystal's structure or ground state is in some doubt; see the notes after the results.", "structure": {"cell": {"a": 5.192, "c": 5.76}, "sites": [["Ba", "1a", 0, 0, 0], ["Ti", "1d", "1/3", "2/3", 0.5], ["Ir", "1f", "2/3", "1/3", 0.5], ["O", "6l", 0.3868, 0.0052, 0.6881]], "relaxed_in": "r²SCAN", "starting_structure": "a calculated one from the Alexandria database"}, "values": {"is_altermagnet": false, "largest_spin_moment_within_a_sphere_μB": 1.15}, "ground_state": {"method": "r²SCAN", "program": "dft", "energy_above_hull_meV_per_atom": 35, "magnetic_order": "antiferromagnetic", "kind_of_order_is_decided_in_this_method": false}, "notes_on_the_results": {"notes": ["In the calculated order, spins are opposed in 2/3 of the Ir–Ir pairs at 5.19 Å and in none at 5.76 Å. The real crystal's pattern can be another.", "It isn't an altermagnet, since a translation takes one spin's atoms to the other's, which makes the two spins' bands the same at every k-point. None of the orders that were searched is one.", "The remaining notes are on the crystal's structure and ground state.", "The magnetic order is undecided, since the states that were compared may fill their orbitals differently.", "Without a U, the gap in r²SCAN of a compound with moments on an open d shell can be several times too narrow."]}}